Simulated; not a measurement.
{"formula": "La2MoO6", "space_group": "I-42m", "property": "orbital make-up of the electronic states", "method": {"name": "r²SCAN, with Löwdin's projections of the states", "program": "our DFT code", "known_error": "In our tests on 61 crystals, our DFT code and VASP agreed within 0.05 eV on a centre and 1 point on a share nine times in ten, but another choice of orbitals often changes a share by 10 to 60% of itself, and typically moves a centre by 0.1 eV, or by 0.3 for an early metal's d and 0.7 for a metal's p."}, "notes": ["Our DFT code projects the states on free atoms' orbitals, made orthogonal by Löwdin's method, and our own script averages over energy, so counts and shares are approximate.", "A shell's centre is the mean energy of the middle 80% of its filled states, over all its element's atoms, and its marks are the means around their 10% and 90% points. Its count includes its share of the bonds, so a formally empty shell has one too.", "What a shell has below the lowest energy that is counted, as in the 2s bands of N, O and F, is left out, so its count can be short.", "Energies are from the valence-band top, and states are counted down to −12 eV. A shell may have gaps between its marks, so its centre is a mean and needn't be a level. Weight in a distant band can pull a mark far out, and the centre too.", "The shares of the highest filled and the lowest empty state are means over any states that are degenerate with them. Those within 0.3 eV can differ, since a flatter band nearby can outweigh that state.", "The rest of the states lies in shells that aren't named, such as most elements' outer s, or in no orbital, as between the atoms. Most metals' empty p shells aren't projected on, so their neighbours' counts and shares take in part of that weight.", "The d shell of La is wide enough to take in part of the neighbours' states, so its weight in the filled states can be too high.", "The f shell of La is empty in the free atom, so its count is mixed in from other states, and its weight in the filled states depends much on the projection.", "r²SCAN puts the empty f levels of La too low, so their share of the lowest empty states can be too high.", "The remaining notes are on the crystal's structure and ground state.", "A real form can lie above another if it is made at high pressure or temperature. DFT can also misrank two forms, as r²SCAN puts rutile above anatase, and hcp Co above bcc.", "In a wide-gap oxide of Ti, V, Nb, Ta, Mo or W, the gap in r²SCAN is typically 0 to 15% below the measured edge of absorption, by our tests."], "caution": "The crystal's structure or ground state is in some doubt; see the notes after the results.", "values": {"filled_shells": {"La 5d": {"electrons_per_atom": 1.1, "centre_eV": -1.68, "lower_mark_eV": -3.7, "upper_mark_eV": -0.8}, "La 4f": {"electrons_per_atom": 0.2, "centre_eV": -0.91, "lower_mark_eV": -2.5, "upper_mark_eV": -0.2}, "Mo 4d": {"electrons_per_atom": 3.4, "centre_eV": -3.88, "lower_mark_eV": -4.3, "upper_mark_eV": -2.9}, "O 2p": {"electrons_per_atom": 4.7, "centre_eV": -1.64, "lower_mark_eV": -4.0, "upper_mark_eV": -0.4}}, "shares_within_0.3_eV_of_the_valence_band_top_percent": {"O 2p": 89, "La 4f": 4, "La 5d": 2, "the rest": 5}, "shares_within_0.3_eV_of_the_conduction_band_bottom_percent": {"Mo 4d": 49, "O 2p": 27, "La 5d": 12, "La 4f": 5, "the rest": 7}, "shares_of_the_highest_filled_state_percent": {"O 2p": 90, "La 4f": 4, "La 5d": 2, "the rest": 4}, "shares_of_the_lowest_empty_state_percent": {"Mo 4d": 50, "O 2p": 26, "La 5d": 11, "La 4f": 8, "the rest": 5}}, "structure": {"cell": {"a": 4.288, "c": 16.214}, "sites": [["La", "4e", 0, 0, 0.3202], ["Mo", "2a", 0, 0, 0], ["O", "4d", 0, 0.5, 0.25], ["O", "8i", 0.231, 0.231, 0.0662]], "relaxed_in": "r²SCAN", "starting_structure": "a calculated one from the Materials Project"}, "ground_state": {"method": "r²SCAN", "program": "our DFT code", "energy_above_hull_meV_per_atom": 84, "magnetic_order": "none"}, "notes_on_the_results": {"notes": ["The remaining notes are on the crystal's structure and ground state.", "The crystal lies 84 meV per atom above another structure of this formula, one from the Materials Project in space group I4_1/acd."]}, "run_times": {"this_property": ["Our DFT code, r²SCAN single point with density of states (9 atoms, 6×6×6 k-mesh, 14×14×14 k-mesh for the density of states): 18 s on 16 vCPUs (AMD EPYC)."]}}